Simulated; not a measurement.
{"formula": "VO2F", "space_group": "Pnma", "property": "lattice thermal conductivity", "of": {"temperature_K": 600}, "method": {"name": "the phonons' Boltzmann equation with three-phonon, four-phonon and isotope scattering, and wave-like tunnelling between branches, on forces from r²SCAN+rVV10", "program": "The DFT code, phono3py 4.13 and FourPhonon 1.3, with our own scripts for the force constants", "known_error": "In our test of r²SCAN+rVV10 near 300 K on 14 crystals of layers or chains, and none of molecules, it was typically a factor of 1.4 from the measured value, and mostly too high."}, "notes": ["The crystal is taken as perfectly ordered, and any mixing of its elements on one kind of site, as in a solid solution, would usually lower the conductivity, and greatly if their masses differ widely.", "The conductivity is a mean over directions, for the perfect lattice as it is at 0 K, whether or not that survives to this temperature.", "The force constants were fitted to the forces in 86 randomly displaced supercells, with Born charges found by perturbation theory with r²SCAN.", "The strongest bonds set the cubic forces' share, which says little of a loosely held atom.", "The carriers' medians are weighted by the heat that each mode carries, and that of the free path needn't be the product of the other two. These medians follow whichever modes still carry the heat, so more scattering can raise them.", "Branches are counted from the lowest at each wavevector.", "The phonons' mesh has 495 wavevectors, and a listed mode's share of the heat is that of all its equivalent wavevectors together. The modes nearest Γ also stand for the longer waves that the mesh misses, so their shares, and those of the lowest frequencies, depend on the mesh. The four-phonon rates are sampled at random, so the lifetime and share of a mode that is scattered mostly that way can be far off.", "Tunnelling between branches is in the conductivity, and is left out of the shares of the heat and of the medians.", "An element's sites are numbered in the order in which the structure lists them.", "Wavevectors q are in the reciprocal axes of the conventional cell.", "The remaining notes are on the crystal's structure and ground state.", "In our tests on thirteen oxides of pentavalent V, the gap in r²SCAN was from 13% narrower than the measured one to 30% wider, and more often wider."], "caution": "Some of these results are doubtful; see the notes after them.", "values": {"conductivity_W_per_m_K": 2.5, "conductivity_by_axis_W_per_m_K": {"a": null, "b": 5.0, "c": null}, "isotopically_pure_conductivity_W_per_m_K": 2.5, "conductivity_in_100_nm_grains_W_per_m_K": 2.4, "frequency_below_which_heat_is_carried_in_100_nm_grains_cm-1": {"50%": 106, "90%": 671}, "percent_of_heat_by_the_lowest_three_branches_in_100_nm_grains": 33, "lattice_thermal_diffusivity_mm2_per_s": 0.79, "isochoric_heat_capacity_MJ_per_m3_K": 3.18, "heat_carriers": {"median_free_path_nm": 3.0, "median_speed_km_per_s": 2.9, "median_lifetime_ps": 1.1, "percent_of_heat_capacity_that_carries_half_the_heat": 3.4}, "frequency_below_which_heat_is_carried_cm-1": {"50%": 99, "90%": 666}, "percent_of_heat_by_frequency_cm-1": {"0 to 100": 51, "100 to 200": 16, "200 to 300": 4, "300 to 400": 7, "400 to 500": 4, "500 to 600": 4, "600 to 700": 6, "700 to 800": 4, "over 800": 3}, "percent_of_heat_by_branch": {"1": 12, "2": 13, "3": 11, "4": 5, "5": 12, "6": 5, "7 to 48": 42}, "modes_that_carry_the_most_heat": [{"branch": 5, "at": "q = (1/3, 1/15, 1/11)", "equivalent_wavevectors": 8, "frequency_cm-1": 63, "speed_km_per_s": 5.7, "lifetime_ps": 2.9, "percent_of_heat": 2.6}, {"branch": 5, "at": "q = (1/3, 1/15, 0)", "equivalent_wavevectors": 4, "frequency_cm-1": 57, "speed_km_per_s": 6.2, "lifetime_ps": 3.1, "percent_of_heat": 1.9}, {"branch": 3, "at": "q = (0, 1/15, 1/11)", "equivalent_wavevectors": 4, "frequency_cm-1": 55, "speed_km_per_s": 6.4, "lifetime_ps": 2.8, "percent_of_heat": 1.5}, {"branch": 3, "at": "q = (0, 1/15, 0)", "equivalent_wavevectors": 2, "frequency_cm-1": 47, "speed_km_per_s": 7.2, "lifetime_ps": 4.3, "percent_of_heat": 1.4}, {"branch": 1, "at": "q = (0, 1/15, 0)", "equivalent_wavevectors": 2, "frequency_cm-1": 21, "speed_km_per_s": 3.4, "lifetime_ps": 19, "percent_of_heat": 1.4}, {"branch": 38, "at": "q = (0, 1/15, 1/11)", "equivalent_wavevectors": 4, "frequency_cm-1": 672, "speed_km_per_s": 29, "lifetime_ps": 0.2, "percent_of_heat": 1.4}, {"branch": 2, "at": "q = (0, 1/15, 0)", "equivalent_wavevectors": 2, "frequency_cm-1": 22, "speed_km_per_s": 3.6, "lifetime_ps": 16, "percent_of_heat": 1.3}, {"branch": 3, "at": "q = (0, 0, 1/11)", "equivalent_wavevectors": 2, "frequency_cm-1": 23, "speed_km_per_s": 3.2, "lifetime_ps": 14, "percent_of_heat": 1.1}], "heat_capacity_weighted_anharmonic_linewidth_percent_of_frequency": 5.8, "that_linewidth_without_four_phonon_scattering_percent": 3.4, "cubic_forces_at_classical_thermal_displacements_percent_of_harmonic": 22, "four_phonon_percent_of_heat_carrying_phonons_scattering": 27, "tunnelling_percent_of_conductivity": 19}, "structure": {"cell": {"a": 12.562, "b": 3.554, "c": 4.208}, "sites": [["V", "4c", 0.0924, 0.25, 0.1109], ["O", "4c", 0.0927, 0.25, 0.484], ["O", "4c", 0.4373, 0.25, 0.5027], ["F", "4c", 0.2253, 0.25, 0.0048]], "relaxed_in": "r²SCAN+rVV10", "starting_structure": "a calculated one from the Materials Project"}, "ground_state": {"method": "r²SCAN+rVV10", "program": "dft", "energy_above_hull_meV_per_atom": 8, "magnetic_order": "none"}, "notes_on_the_results": {"notes": ["The lowest value by direction isn't settled, since much of it is tunnelling between modes, which this method overestimates across weakly bound layers or chains. So only the highest counts as a value.", "The conductivity would be 43% higher without four-phonon scattering, and 3% lower in the relaxation-time approximation.", "Our own correction for the longest sound waves, which phono3py's mesh samples poorly, gives 6% of the conductivity.", "The grains' walls are taken to scatter every phonon. The conductivity in grains includes 0.48 W/(m K) of tunnelling, which was calculated again with the walls' scattering added to the modes' widths.", "Tunnelling isn't calculated again for the mean values without four-phonon scattering and with one isotope of each element, but is held at 0.48 W/(m K).", "By the fitted force constants, the lowest optical mode at Γ is 53 cm⁻¹, moving the atoms mostly along c, with 55% of its kinetic energy on V and 37% on O (19% on O2 and 17% on O1); and the lowest mode of the waves that double the cell, at q = (1/2, 0, 0), is 34 cm⁻¹, moving the atoms mostly along c, with 51% of its kinetic energy on V, 33% on O (17% on O2 and 16% on O1) and 16% on F. Under 40 cm⁻¹ the fit can be off by tens of cm⁻¹, and can hide a weak instability. A mode can be low because its atoms are heavy, so these shares needn't show which atom is held most loosely.", "At 600 K its phonons are strongly damped. Heat then also shifts their frequencies, which is left out, and can change the value by a third or more.", "A separate calculation of its harmonic spectrum, by frozen waves, found no imaginary mode at its own wavevectors.", "The remaining notes are on the crystal's structure and ground state.", "Another structure of this formula, one from the Materials Project in space group Cc, lies 8 meV per atom below the crystal."]}, "run_times": {"this_property": ["Drawing of randomly displaced supercells: 2 s on 4 vCPUs (Intel Xeon).", "r²SCAN+rVV10 single point, 74 runs: from 4 s (64 atoms, 4 k-points) to 16 s (64 atoms, 6 k-points) on 16 vCPUs, summing to 12 min.", "r²SCAN+rVV10 single point, 16 runs (48 atoms): from 9 s (4 k-points) to 16 s (6 k-points) on 4 vCPUs (AMD EPYC), summing to 3.4 min.", "r²SCAN DFPT permittivity and Born charges with their ground state (16 atoms, 100 k-points, further k-points of its own for the field's response): 22 s on 16 vCPUs (Intel Xeon).", "phono3py and FourPhonon, phonon Boltzmann transport with three-phonon scattering and randomly sampled four-phonon processes, after a fit of force constants to given forces (16 atoms, 495 three-phonon q-points): 3.4 min on 16 vCPUs (Intel Xeon).", "Together these used 4.4 vCPU-hours."]}}